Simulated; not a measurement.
{"formula": "V2O2BrCl", "space_group": "Pmm2", "property": "refractive index and optical absorption", "method": {"name": "r²SCAN+U+rVV10 by independent particles, moved to HSE06's gap, without excitons, local fields, phonons or spin–orbit coupling", "program": "dft", "known_error": "We have no test on magnets, and in our tests on 54 other crystals with direct gaps over 1.2 eV, it missed the refractive index measured below the gap by 3% on average."}, "notes": ["In a magnet one shift for all transitions is crude, and those within an ion's own shell, which colour many such crystals, are missing. Its magnetic order, with its orbitals, has less symmetry than the given structure, and so adds to any difference between polarisations. Domains, or warmth, would average that part out. Local fields would lower the index and the absorption most for light polarised perpendicular to its layers. In our tests on four layered semiconductors, that index less the one within the layers was 0.2 to 0.6 too high, so a large birefringence may be half the real one, and a small one many times too small or of the wrong sign.", "The onsets share the error of HSE06's gap. In our tests on seven magnetic oxides of Ti or V, HSE06's gap was 0.9 to 2.2 eV wider than the measured one.", "The remaining notes are on the crystal's structure and ground state.", "In our tests on oxides, the gap in r²SCAN with a U missed measured ones by 0.5 eV on average, and was about as often too wide as too narrow.", "r²SCAN+U+rVV10 can choose the wrong magnetic order, or give one to a crystal that really has none."], "caution": "Some of these results are doubtful; see the notes after them.", "values": {"refractive_index_at_long_wavelengths": 2.03, "electronic_permittivity": 4.11, "refractive_index_at_589_nm": 2.09, "refractive_index_at_589_nm_by_polarisation": {"along a": 2.16, "along b": 2.05, "along c": 2.07}, "birefringence_at_long_wavelengths": 0.105, "birefringence_at_589_nm": 0.11, "abbe_number": 20, "onset_of_direct_absorption_at_1_per_μm_eV": 3.18, "onset_above_band_gap_eV": 0.4, "onset_of_direct_absorption_at_10_per_μm_eV": 3.29, "direct_absorption_at_589_nm_per_μm": 0, "efficiency_of_an_ideal_solar_cell_0.5_μm_thick_by_direct_absorption_percent": 2.8}, "structure": {"cell": {"a": 3.365, "b": 3.756, "c": 8.169}, "sites": [["V", "1a", 0, 0, 0], ["V", "1d", 0.5, 0.5, 0.2232], ["O", "1b", 0, 0.5, 0.0685], ["O", "1c", 0.5, 0, 0.1542], ["Br", "1b", 0, 0.5, 0.4509], ["Cl", "1c", 0.5, 0, 0.793]], "relaxed_in": "r²SCAN+U+rVV10 (U = 1 eV on V)", "starting_structure": "a calculated one from the Open Quantum Materials Database"}, "ground_state": {"method": "r²SCAN+U+rVV10", "program": "dft", "energy_above_hull_meV_per_atom": 2, "magnetic_order": "antiferromagnetic"}, "notes_on_the_results": {"notes": ["Every transition is moved up by 1.46 eV, which makes the least direct gap 3.01 eV, as in HSE06. The band gap in HSE06 is 2.78 eV, and without phonons nothing is absorbed between the two.", "The transition across r²SCAN+U+rVV10's least direct gap is forbidden or nearly so: its Kane energy 2|p|²/m is under 0.01 eV. No transition at that point up to 3.0 eV higher has a mean Kane energy of 1 eV.", "The polarisations' onsets lie close together: their spread, from where one reaches 1 per μm to where all do, is 0.04 eV.", "Up to 10 eV, the mean ε₂, smoothed by 0.1 eV, has peaks of 0.88 at 3.4 eV, 1.6 at 4.8 eV and 5.2 at 7.5 eV.", "Sunlight (AM1.5G) offers 3.2 mA/cm² above the band gap of 2.78 eV, of which a film 500 nm thick on a mirror, with no reflection at its front, absorbs 1.2 by direct transitions. With only the radiative loss of a perfect absorber with that gap, a film's efficiency would be 2.8%.", "The order of its spins splits polarisations that the given structure makes alike, so the spread of the onsets is unsure, and the birefringence may owe something to that order.", "The remaining notes are on the crystal's structure and ground state.", "In its magnetic order, a distortion strains the crystal by up to 0.4%, which is averaged out in the structure that is given."]}, "run_times": {"this_property": ["HSE06 single point with band energies (12 atoms, 32 k-points, bands at 1 k-point, spin-polarised): 17 s on 16 vCPUs (AMD EPYC).", "r²SCAN+U+rVV10 single point with independent-particle optics (12 atoms, 192 k-points, 48-point k-mesh for the optics, 114 bands, k·p interpolation between the k-points, spin-polarised): 71 s on 16 vCPUs (Intel Xeon).", "r²SCAN+U+rVV10 single point with independent-particle optics (12 atoms, 192 k-points, 1 k-point for the optics, 39 empty bands, spin-polarised): 67 s on 16 vCPUs (Intel Xeon).", "Together these used 41 vCPU-minutes."]}}